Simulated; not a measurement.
{"formula": "Ca2FeAlO5", "space_group": "Pnma", "property": "magnetic ground state among collinear orders", "method": {"name": "r²SCAN+U (U = 2.5 eV on Fe)", "program": "dft", "known_error": "On oxides and halides with a U in our tests, it told rightly whether a magnet has a net moment or is an antiferromagnet in 158 of 184, missed measured ordered moments by 0.3 μB on average, and gave an order to 10 of 11 that really have none. Its competing phases and elements may have used any of our builds. Put on one zero, their energies agreed within 0.13 meV per atom in nine of ten, but about one magnetic run in fifty ended in another state."}, "notes": ["The moments are spins alone, and a site's is that within a sphere whose radius is about 0.4 of its atom's shortest bond.", "A label such as O2 counts that element's sites, in the structure's order.", "In our tests on oxides, the gap in r²SCAN with a U missed measured ones by 0.5 eV on average, and was about as often too wide as too narrow."], "caution": "Some of these results are doubtful; see the notes after them.", "values": {"magnetic_order": "antiferromagnetic", "kind_of_order_is_decided_in_this_method": true, "net_moment_μB_per_formula_unit": 0.0, "site_moments_μB": {"Fe": [3.71, -3.71], "O2": [0.17, -0.17]}, "list_of_orders": [{"order": "the ground state's order (spins opposed in all of the Fe–Fe pairs at 3.29 Å, all at 4.25 Å and none at 7.55 Å)", "energy_meV_per_magnetic_atom": -99}, {"order": "spins opposed in all of the Fe–Fe pairs at 3.29 Å, all at 4.25 Å and half at 7.55 Å", "energy_meV_per_magnetic_atom": -99}, {"order": "spins opposed in all of the Fe–Fe pairs at 3.29 Å, all at 4.25 Å and all at 7.55 Å", "energy_meV_per_magnetic_atom": -98}, {"order": "spins opposed in all of the Fe–Fe pairs at 3.29 Å, none at 4.25 Å and half at 7.55 Å", "energy_meV_per_magnetic_atom": -98}, {"order": "parallel spins", "energy_meV_per_magnetic_atom": 0}]}, "structure": {"cell": {"a": 5.231, "b": 14.987, "c": 5.344}, "sites": [["Ca", "8d", 0.0065, 0.1047, 0.4811], ["Fe", "4c", 0.057, 0.25, 0.937], ["Al", "4a", 0, 0, 0], ["O", "4c", 0.42, 0.25, 0.8937], ["O", "8d", 0.0109, 0.6347, 0.9512], ["O", "8d", 0.2496, 0.5089, 0.2505]], "relaxed_in": "r²SCAN+U (U = 2.5 eV on Fe)", "starting_structure": "a calculated one from the Materials Project"}, "ground_state": {"method": "r²SCAN+U", "program": "dft", "energy_above_hull_meV_per_atom": 12}, "notes_on_the_results": {"notes": ["By their coarse meshes of k-points, the list's energies can be several meV off.", "The crystal lies 12 meV per atom above another structure of this formula, one from the Materials Project in space group Ima2.", "Spins are opposed in all of the Fe–Fe pairs at 3.29 Å and in all at 4.25 Å. The spins form alternating (100) layers, 2.6 Å apart.", "This is the lowest state found from 16 collinear starts. The list's distances and energies, per Fe, are from rougher runs with fewer k-points, on the structure relaxed from parallel spins. With the two compared states relaxed and with the full k-points, this state lies 108 meV per Fe below parallel spins. The list leaves out further states, from −51 up."]}}